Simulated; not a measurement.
{"formula": "TaV2O6", "space_group": "Amm2", "property": "core-level shift in X-ray photoemission", "of": {"line": "O 1s", "reference": "IrO₂, in space group 136"}, "method": {"name": "r²SCAN without a U or spin–orbit coupling, with a core electron taken out of one atom in a supercell of 72 atoms, and the valence electrons relaxed (ΔSCF). Our own script subtracts the reference crystal's result", "program": "VASP 6.6.1", "known_error": "Our only tests on magnets were ten lines of Fe, Co, Ni, NiO, Co₃Sn₂S₂, CuBi₂O₄ and VN (to which r²SCAN gives moments), of which divalent Cu's lay 1.5 eV below the measured one, and the others from 0.7 below to 0.4 above, while in ionic oxides without moments most lines were about 1 eV too high."}, "notes": ["The spins were started in the crystal's ferromagnetic order, but without its U. The reference, IrO₂, is calculated with no moments allowed, so any shift includes what the moments themselves do.", "Counted from the valence band's top, as the known error's measurements of such crystals are too, a shift tells as much of that top as of the atom's charge. Counted from the Fermi level, as most spectra are, the line would lie higher by up to that top's real distance from the conduction band. The top is r²SCAN's, whose error differs between kinds of state, so a small shift between two crystals with unlike tops may be the functional's.", "A positive shift is a higher binding energy than the reference's. The initial-state part is from the level's depth in the ground state, and the screening part is positive where the hole is screened less well than in the reference. Satellites, vibrations and surfaces are left out.", "The level's depth is from the crystal's own cell, and the screening part from two runs of the supercell with the same settings, with the hole and without. There the hole's atom is a species of its own, and the others may have softer PAW files.", "The reference was calculated at its measured structure.", "The remaining notes are on the crystal's structure and ground state.", "In our tests on oxides, the gap in r²SCAN with a U missed measured ones by 0.5 eV on average, and was about as often too wide as too narrow.", "r²SCAN+U can choose the wrong magnetic order, or give one to a crystal that really has none.", "With a U, an order of the d orbitals can distort a crystal far more than it really does."], "caution": "Some of these results are doubtful; see the notes after them.", "structure": {"cell": {"a": 9.049, "b": 6.5, "c": 6.526}, "sites": [["Ta", "2a", 0, 0, 0], ["Ta", "2b", 0.5, 0, 0.4671], ["V", "4c", 0.1658, 0, 0.4961], ["V", "4c", 0.3328, 0, 0.9718], ["O", "2a", 0, 0, 0.2915], ["O", "2a", 0, 0, 0.684], ["O", "4c", 0.3346, 0, 0.2878], ["O", "4c", 0.3391, 0, 0.697], ["O", "4e", 0.5, 0.195, 0.9948], ["O", "8f", 0.1686, 0.1967, 0.9867]], "relaxed_in": "r²SCAN+U (U = 1 eV on V)", "starting_structure": "a calculated one from the Alexandria database"}, "values": {"binding_energy_shift_eV": null, "counted_from": "the valence band's top", "reference_counted_from": "the Fermi level"}, "ground_state": {"method": "r²SCAN+U", "program": "our DFT code", "energy_above_hull_meV_per_atom": 7, "magnetic_order": "ferromagnetic"}, "notes_on_the_results": {"notes": ["Without any hole, VASP's electrons ended with other moments or a much narrower gap, and so not in the crystal's own state. These numbers are that other state's, and aren't counted as this crystal's values.", "These are the figures that aren't counted. In eV, with the part from the screening of the hole in brackets, the sites' energies are O1 529.57 (+0.74), O2 529.38 (+0.55), O3 529.75 (+0.73), O4 529.67 (+0.40), O5 529.47 (+0.59) and O6 529.64 (+0.63). Their mean over the atoms is 529.61 eV, which is 0.39 lower than in IrO₂: −1.00 from the level's depth in the ground state, and +0.60 from the screening of the hole.", "The permittivity couldn't be calculated, so the supercell is left charged, with no correction for that. The energies may be too low by 0.1 to 0.3 eV.", "The remaining notes are on the crystal's structure and ground state.", "The crystal's relaxation began in space group P4_2/mnm with 18 atoms in the primitive cell, and didn't keep that symmetry."]}, "run_times": {"this_property": ["VASP, r²SCAN ground state with its core levels, 2 runs: 61 s (6 atoms, 1,408 k-points) and 9.5 min (18 atoms, 196 k-points, spin-polarised) on 16 vCPUs (AMD EPYC).", "VASP, r²SCAN ΔSCF core-level binding energy from a ground state and a core-hole run, 7 runs: from 15 min (48 atoms, 75 k-points) to 40 min (72 atoms, 16 k-points, spin-polarised) on 16 vCPUs, summing to 3.2 h.", "Together these used 54 vCPU-hours.", "Its runs, timed or not, include those on its reference."]}}